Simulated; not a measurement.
{"formula": "Ba3Cr2WO9", "space_group": "P6_3/mmc", "property": "lattice thermal conductivity", "of": {"temperature_K": 600}, "method": {"name": "the phonons' Boltzmann equation with three-phonon, four-phonon and isotope scattering but none by spins, and wave-like tunnelling between branches, on forces from r²SCAN+U", "program": "The DFT code, phono3py 4.13 and FourPhonon 1.3, with our own scripts for the force constants", "known_error": "In our test of r²SCAN near 300 K on 44 crystals that are bonded in three dimensions, it lay typically 13% above single crystals' measured values and 50% above polycrystals', and one in ten was off by a factor of 2. None of those was a metal or a magnet, or held hydrogen."}, "notes": ["The crystal is taken as perfectly ordered, and any mixing of its elements on one kind of site, as in a solid solution, would usually lower the conductivity, and greatly if their masses differ widely.", "The conductivity is a mean over directions, for the perfect lattice as it is at 0 K, whether or not that survives to this temperature.", "The force constants were fitted to the forces in 22 randomly displaced supercells, with Born charges found by perturbation theory with PBEsol+U, on the crystal as relaxed in that, with a U of 2.8 eV on Cr and 6.2 eV on W.", "The strongest bonds set the cubic forces' share, which says little of a loosely held atom.", "The carriers' medians are weighted by the heat that each mode carries, and that of the free path needn't be the product of the other two. These medians follow whichever modes still carry the heat, so more scattering can raise them.", "Branches are counted from the lowest at each wavevector.", "The phonons' mesh has 147 wavevectors, and a listed mode's share of the heat is that of all its equivalent wavevectors together. The modes nearest Γ also stand for the longer waves that the mesh misses, so their shares, and those of the lowest frequencies, depend on the mesh.", "Tunnelling between branches is in the conductivity, and is left out of the shares of the heat and of the medians.", "An element's sites are numbered in the order in which the structure lists them.", "The heat capacity and the diffusivity too are the vibrations' alone.", "Wavevectors q are in the reciprocal axes of the conventional cell.", "The values leave out spin–orbit coupling.", "The remaining notes are on the crystal's structure and ground state.", "In our tests on oxides, the gap in r²SCAN with a U missed measured ones by 0.5 eV on average, and was about as often too wide as too narrow.", "r²SCAN+U can choose the wrong magnetic order, or give one to a crystal that really has none."], "values": {"conductivity_W_per_m_K": 3.3, "conductivity_by_axis_W_per_m_K": {"a": 3.1, "b": 3.1, "c": 3.6}, "isotopically_pure_conductivity_W_per_m_K": 3.4, "conductivity_in_100_nm_grains_W_per_m_K": 2.5, "conductivity_by_axis_within_one_100_nm_grain_W_per_m_K": {"a": 2.5, "b": 2.5, "c": 2.7}, "frequency_below_which_heat_is_carried_in_100_nm_grains_cm-1": {"50%": 70, "90%": 322}, "percent_of_heat_by_the_lowest_three_branches_in_100_nm_grains": 48, "lattice_thermal_diffusivity_mm2_per_s": 1.1, "isochoric_heat_capacity_MJ_per_m3_K": 2.93, "heat_carriers": {"median_free_path_nm": 28, "median_speed_km_per_s": 3.1, "median_lifetime_ps": 7.3, "percent_of_heat_capacity_that_carries_half_the_heat": 0.48}, "frequency_below_which_heat_is_carried_cm-1": {"50%": 59, "90%": 254}, "percent_of_heat_by_frequency_cm-1": {"0 to 50": 34, "50 to 100": 41, "100 to 150": 8, "150 to 200": 4, "200 to 250": 3, "250 to 300": 2, "300 to 350": 2, "350 to 400": 2, "over 400": 4}, "percent_of_heat_by_branch": {"1": 17, "2": 21, "3": 20, "4": 4, "5": 10, "6": 1, "7 to 90": 28}, "modes_that_carry_the_most_heat": [{"branch": 3, "at": "q = (1/7, 0, 0)", "equivalent_wavevectors": 6, "frequency_cm-1": 56, "speed_km_per_s": 5.5, "lifetime_ps": 11, "percent_of_heat": 9.3}, {"branch": 5, "at": "q = (1/7, 0, 1/3)", "equivalent_wavevectors": 12, "frequency_cm-1": 71, "speed_km_per_s": 5.0, "lifetime_ps": 7.5, "percent_of_heat": 8.8}, {"branch": 3, "at": "q = (0, 0, 1/3)", "equivalent_wavevectors": 2, "frequency_cm-1": 49, "speed_km_per_s": 5.8, "lifetime_ps": 26, "percent_of_heat": 7.8}, {"branch": 2, "at": "q = (1/7, 0, 1/3)", "equivalent_wavevectors": 12, "frequency_cm-1": 44, "speed_km_per_s": 3.1, "lifetime_ps": 15, "percent_of_heat": 7.0}, {"branch": 2, "at": "q = (1/7, 0, 0)", "equivalent_wavevectors": 6, "frequency_cm-1": 33, "speed_km_per_s": 3.3, "lifetime_ps": 20, "percent_of_heat": 6.2}, {"branch": 1, "at": "q = (1/7, 0, 1/3)", "equivalent_wavevectors": 12, "frequency_cm-1": 41, "speed_km_per_s": 3.1, "lifetime_ps": 11, "percent_of_heat": 5.0}, {"branch": 1, "at": "q = (1/7, 0, 0)", "equivalent_wavevectors": 6, "frequency_cm-1": 32, "speed_km_per_s": 3.2, "lifetime_ps": 16, "percent_of_heat": 4.7}, {"branch": 2, "at": "q = (1/7, 1/7, 1/3)", "equivalent_wavevectors": 12, "frequency_cm-1": 60, "speed_km_per_s": 2.7, "lifetime_ps": 6.6, "percent_of_heat": 1.9}], "heat_capacity_weighted_anharmonic_linewidth_percent_of_frequency": 2.7, "cubic_forces_at_classical_thermal_displacements_percent_of_harmonic": 22, "four_phonon_percent_of_heat_carrying_phonons_scattering": 9, "tunnelling_percent_of_conductivity": 15}, "structure": {"cell": {"a": 5.711, "c": 14.037}, "sites": [["Ba", "2b", 0, 0, 0.25], ["Ba", "4f", "1/3", "2/3", 0.1019], ["Cr", "4f", "1/3", "2/3", 0.66], ["W", "2a", 0, 0, 0], ["O", "6h", 0.5162, 0.0324, 0.25], ["O", "12k", 0.1603, 0.3206, 0.5782]], "relaxed_in": "r²SCAN+U (U = 1 eV on Cr and 3 eV on W)", "starting_structure": "a calculated one from the Materials Project"}, "ground_state": {"method": "r²SCAN+U", "program": "dft", "energy_above_hull_meV_per_atom": 0, "magnetic_order": "antiferromagnetic"}, "notes_on_the_results": {"notes": ["The forces are those of the antiferromagnetic state that was calculated, at 0 K. Its spins then have less symmetry than the crystal, so the fit averages the force constants over their domains, and misses the harmonic forces by 0.6%. Heat that the spins carry is left out, and so is their scattering of phonons. That scattering would lower the lattice's part, above all where the spins are disordered. In our test at 300 K, MnF₂, MnO and MnTe, and NiO and Fe₂O₃ with a U, came out at 0.7 to 1.4 times their measured conductivities, but Cr₂O₃ at 3.4 times.", "The conductivity would be 8% higher without four-phonon scattering, and unchanged in the relaxation-time approximation.", "Our own correction for the longest sound waves, which phono3py's mesh samples poorly, gives 18% of the conductivity.", "The grains' walls are taken to scatter every phonon. The conductivity in grains includes 0.49 W/(m K) of tunnelling, which was calculated again with the walls' scattering added to the modes' widths. The values by axis within one grain include tunnelling.", "Tunnelling isn't calculated again for the mean values without four-phonon scattering and with one isotope of each element, but is held at 0.49 W/(m K).", "By the fitted force constants, the lowest optical mode at Γ is 67 cm⁻¹, moving the atoms mostly perpendicular to c, with 45% of its kinetic energy on Ba (45% on Ba2), 34% on W and 15% on O (14% on O2); and the lowest mode of the waves that double the cell, at A, is 39 cm⁻¹, moving the atoms mostly perpendicular to c, with 52% of its kinetic energy on Ba (35% on Ba2 and 17% on Ba1), 22% on W, 15% on O (11% on O2) and 10% on Cr. Under 40 cm⁻¹ the fit can be off by tens of cm⁻¹, and can hide a weak instability. A mode can be low because its atoms are heavy, so these shares needn't show which atom is held most loosely.", "A separate calculation of its harmonic spectrum, by frozen waves, found no imaginary mode at its own wavevectors."]}, "run_times": {"this_property": ["Drawing of randomly displaced supercells: 3 s on 4 vCPUs (AMD EPYC).", "r²SCAN+U single point, 26 runs (spin-polarised): from 46 s (240 atoms, 1 k-point) to 3.4 min (180 atoms, 2×2×2 k-mesh) on 16 vCPUs (AMD EPYC), summing to 46 min.", "PBEsol+U single point (60 atoms, 12 k-points, spin-polarised): 41 s on 4 vCPUs (AMD EPYC).", "PBEsol+U single point (60 atoms, 60 k-points, spin-polarised): 43 s on 16 vCPUs (AMD EPYC).", "PBEsol+U relaxation (60 atoms, 12 k-points, spin-polarised, 7 steps): 38 s on 16 vCPUs (AMD EPYC).", "PBEsol+U single point with band energies, 3 runs (60 atoms, 60 k-points, spin-polarised): from 42 s (bands at 10 k-points) to 94 s (bands at 50 k-points) on 16 vCPUs (AMD EPYC), summing to 3.5 min.", "PBEsol+U DFPT permittivity and Born charges with their ground state (60 atoms, 24 k-points, further k-points of its own for the field's response, spin-polarised): 2.6 min on 16 vCPUs (AMD EPYC).", "phono3py and FourPhonon, phonon Boltzmann transport with three-phonon scattering and randomly sampled four-phonon processes, after a fit of force constants to given forces (30 atoms, 147 three-phonon q-points): 3.5 min on 16 vCPUs (AMD EPYC).", "Together these used 15 vCPU-hours."]}}